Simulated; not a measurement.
{"formula": "Rb2(OH)Br", "space_group": "P2_1/m", "property": "point defect", "of": {"defect": "Se on Br's site"}, "method": {"name": "r²SCAN+rVV10 supercell at one k-point, searched from several starting structures in PBEsol, corrected for its size, and set against HSE06's band edges", "program": "VASP 6.6.1, with our DFT code for the band edges and the permittivity, and pydefect 0.10.1 for the correction", "known_error": "Twenty-four acceptors' levels were 0.26 eV from measured ones on average, and mostly too deep; formation energies were 0.5 eV off for Schottky and Frenkel pairs, nearly all in halides, and a like calculation of neutral oxygen vacancies was 0.8 eV off."}, "notes": ["Charges from +3 to −1 were calculated, in a supercell of 50 atoms whose images lie 10.3 Å apart. There, at one mean-value k-point, away from Γ, VASP relaxed 16 defect structures with PBEsol, and then, with r²SCAN+rVV10, the best at each charge that the defect held. A relaxation stops, often at its first step in the second functional, once it is predicted to gain under 4 meV more in the first or 8 meV in the second, and that gain is counted. One that runs out of steps may have up to 50 meV left. The size correction (after Kumagai and Oba) uses a static permittivity of 4.9 to 6.2 by axis.", "Only the nearest neighbours are listed, so longer bonds may be left out.", "The remaining notes are on the crystal's structure and ground state.", "The gap in r²SCAN+rVV10 is typically 20 to 30% too narrow, by our tests."], "caution": "Some of these results are doubtful; see the notes after them.", "values": {"stable_charges": null, "transition_levels": null, "formation_energy_with_fermi_level_at_valence_band_top_eV": null, "formation_energy_with_fermi_level_in_mid_gap_eV": null}, "structure": {"cell": {"a": 6.848, "b": 4.43, "c": 8.845, "beta": 108.38}, "sites": [["Rb", "2e", 0.207, 0.25, 0.3831], ["Rb", "2e", 0.2175, 0.25, 0.9643], ["O", "2e", 0.808, 0.25, 0.8291], ["H", "2e", 0.6595, 0.25, 0.7886], ["Br", "2e", 0.6764, 0.25, 0.3016]], "relaxed_in": "r²SCAN+rVV10", "starting_structure": "a calculated one from the Materials Project"}, "ground_state": {"method": "r²SCAN+rVV10", "program": "our DFT code", "energy_above_hull_meV_per_atom": 9, "magnetic_order": "none"}, "notes_on_the_results": {"notes": ["The band edges are HSE06's, by our DFT code, 5.0 eV apart. Aligned by the mean electrostatic potential, HSE06's valence-band top lies 0.76 eV below r²SCAN+rVV10's, and its conduction-band bottom 0.30 eV above r²SCAN+rVV10's, whose gap is 3.99 eV with the supercell's settings. Unless it is said below, a deep level stays put while those edges move, so its depth changes by that edge's shift.", "The defect's levels aren't settled, since at a charge of +3 a run didn't finish or didn't settle.", "The study goes on without counting those runs of the defect, so none of the numbers below is settled. That leaves no calculated state at a charge of +3, though one there may be stable. It may lie far lower, so any formation energy below may be far too high, and any charge beyond those that were calculated is a guess. As the Fermi level rises through the gap, the defect's charge goes from +1 to 0, then −1. (+1/0) lies 2.03 eV above the valence-band top and 3.02 eV below the conduction-band bottom. (0/−1) lies 2.40 eV above the valence-band top and 2.65 eV below the conduction-band bottom. A missing state could only deepen the acceptor level.", "At a charge of −1, it has 2 H at 2.85 Å and 7 Rb at 3.35 to 3.45 Å, where Br had 2 H at 3.11 Å and 7 Rb at 3.45 to 3.59 Å. At a charge of 0, with one unpaired electron and 85% of the atoms' spin on one Se, it has 2 H at 3.07 Å and 7 Rb at 3.47 to 3.55 Å, where Br had 2 H at 3.11 Å and 7 Rb at 3.45 to 3.59 Å. At a charge of +1, it has 1 O at 1.91 Å, 2 H at 2.36 to 2.97 Å and 6 Rb at 3.43 to 3.58 Å, where Br had 2 H at 3.11 Å and 7 Rb at 3.45 to 3.59 Å (of which 1 Rb is now 3.70 Å away), and one O atom has moved 1.7 Å towards the defect's site.", "Formation energy, not settled: 0.88 eV with the Fermi level in mid-gap (−1.02 eV at the valence-band top and −1.65 eV at the conduction-band bottom), under the conditions of growth that favour the defect most, with chemical potentials, counted from the elements at 0 K, of −0.67 eV for Se and −2.39 eV for Br, in equilibrium with solid RbBr from the Materials Project, solid RbOH from the Materials Project, solid Rb₅Se₃ (structure by analogy), solid RbOH·H₂O from the Materials Project and solid Rb₂SeO₃ (structure by analogy). Where the energy is below zero, the defect would form until it had moved the Fermi level. These energies put the crystal 9 meV per atom above its competing phases of other formulas, which is within the functional's error, so it is taken as level with them, which narrows the chemical potentials' range or fixes them.", "At a charge of 0 the defect can capture an electron from the conduction-band bottom, which frees 2.65 eV. Its luminescence isn't settled, since its levels aren't, so these numbers are only for information. The atoms then move, by 6.1 amu^½ Å in mass-weighted distance, and give 0.70 eV to phonons, so the emission peaks at 1.95 eV. Of that relaxation, 0.40 eV is the correction for the cell's size, mostly for the ions' polarisation beyond it. The motion and its forces are only those within the cell. By the forces that set off that motion, the phonons' mean energy is 47 meV, and so the Huang–Rhys factor is 15. That makes the band 0.43 eV wide at half its height in the cold, and 0.50 eV at 300 K. The two states' parabolas cross 1.4 eV up, which is the classical barrier to capture without light. Any error in HSE06's gap passes into these energies.", "At a charge of +3 at least one starting structure didn't settle, or rearranged the whole cell, and is left out."]}, "run_times": {"this_property": ["Our DFT code, r²SCAN single point, 2 runs (10 atoms): 7 s (36 k-points) and 13 s (144 k-points) on 4 vCPUs (AMD EPYC).", "Our DFT code, r²SCAN single point with band energies (10 atoms, 36 k-points, bands at 96 k-points): 9 s on 16 vCPUs (AMD EPYC).", "Our DFT code, r²SCAN single point with band energies (10 atoms, 36 k-points, bands at 37 k-points): 7 s on 4 vCPUs (AMD EPYC).", "Our DFT code, HSE06 single point with band energies (10 atoms, 30 k-points, bands at 3 k-points): 73 s on 16 vCPUs (Intel Xeon).", "Our DFT code, r²SCAN single point with band energies (10 atoms, 80 k-points, bands at 4 k-points): 9 s on 4 vCPUs (Intel Xeon).", "Our DFT code, r²SCAN DFPT Γ-point phonons, permittivity and Born charges with their ground state (10 atoms, 36 k-points, further k-points of its own for the field's response): 23 s on 16 vCPUs (Intel Xeon).", "pydefect, finite-size charge corrections, 15 runs: 2 to 3 s each on 4 vCPUs (AMD EPYC), summing to 39 s.", "Its runs, timed or not, include those on the perfect crystal, and any on an element, but not those behind its hull of competing phases."]}}